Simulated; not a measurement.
{"formula": "Sc6Se2S3", "space_group": "C2/m", "property": "surface energy and work function", "of": {"face": "(1 0 -1)", "termination": "Sc6Se2S3, with Sc6Se2S3 at 2.63 Å beneath it as cut"}, "method": {"name": "r²SCAN on a slab", "program": "dft", "known_error": "In our r²SCAN tests, work functions were 0.2 eV too low on average and up to 0.7 (37 faces of 16 crystals), and five elements' mean surface energies within 21% of measurement; compounds' are untested."}, "notes": ["The surface stress is rough: in our test on one face of a metal, it went from 0.8 to 1.9 N/m with the mesh and the thickness.", "The cut breaks 16.9 Sc–Sc (3.51 to 3.70 Å), 7.2 Sc–S (2.54 to 2.57 Å) and 4.8 Sc–Se (2.70 Å) bonds per nm², for the two new faces together.", "The slab is bare and stoichiometric. A learned potential (PET-OMat) chose its cut and starting positions, from which r²SCAN relaxed it. A reconstruction may have been missed, and no other thickness was tried."], "structure": {"cell": {"a": 6.404, "b": 11.106, "c": 6.496, "beta": 109.42}, "sites": [["Sc", "4i", 0.2583, 0, 0.2765], ["Sc", "8j", 0.2447, 0.166, 0.732], ["Se", "4g", 0, 0.1652, 0], ["S", "2c", 0, 0, 0.5], ["S", "4h", 0, 0.3305, 0.5]], "relaxed_in": "r²SCAN", "starting_structure": "a calculated one from the Alexandria database", "slab": {"atoms": 44, "thickness_A": 10.5, "surface_cell": {"a": 7.45, "b": 11.11, "gamma": 90.0}}}, "values": {"surface_energy_J_per_m2": 0.63, "work_function_eV": 2.9, "tensile_surface_stress_averaged_over_directions_N_per_m": 2.0, "outer_atoms_move_out_from_slab_middle_A": {"Sc": {"least": -0.52, "greatest": -0.14}, "S": 0.16, "Se": 0.29}}, "ground_state": {"method": "r²SCAN", "program": "dft", "energy_above_hull_meV_per_atom": 53, "magnetic_order": "none"}, "run_times": {"this_property": ["The learned potential PET-OMat, first guess at the structure, which DFT may not use (11 atoms): 12 s on 4 vCPUs (AMD EPYC).", "The learned potential PET-OMat, screening and relaxations of candidate slabs, 3 runs (at most 112 atoms): from 29 s (1 face) to 3.3 min (17 faces) on 16 vCPUs (AMD EPYC), summing to 4.4 min.", "r²SCAN relaxation in a fixed cell, 4 runs (cell with vacuum): from 26 s (22 atoms, 36 k-points, 4 steps) to 61 s (44 atoms, 20 k-points, 5 steps) on 16 vCPUs (AMD EPYC), summing to 2.8 min.", "r²SCAN single point, 7 runs: from 16 s (11 atoms, 891 k-points) to 75 s (44 atoms, 42 k-points, cell with vacuum) on 16 vCPUs, summing to 4.3 min.", "Together these used 3.1 vCPU-hours.", "These runs were for 4 cuts of its faces together."]}}